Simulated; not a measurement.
{"formula": "TlCoFe2Br8", "space_group": "P1", "property": "orbital make-up of the electronic states", "method": {"name": "r²SCAN+U+rVV10 (U = 2.3 eV on Co and 2.5 eV on Fe), with Löwdin's projections of the states", "program": "our DFT code", "known_error": "In our tests on eleven compounds of Cr to Ni, VASP's U, which acts on other orbitals than our DFT code's, gave the d states 1 to 9 points more of the valence edge, in one made the lowest empty state another band's, and moved the d states' centre up by up to 0.4 eV and the anion's p down by up to 0.6 in the five where those were compared, while another choice of orbitals often changes a share by 10 to 60% of itself."}, "notes": ["Our DFT code projects the states on free atoms' orbitals, made orthogonal by Löwdin's method, and our own script averages over energy, so counts and shares are approximate.", "A shell's centre is the mean energy of the middle 80% of its filled states, over all its element's atoms, and its marks are the means around their 10% and 90% points. Its count includes its share of the bonds, so a formally empty shell has one too.", "Energies are from the valence-band top, and states are counted down to −12 eV, or −17 for Tl 6s, Tl 6p and Br 4p. A shell may have gaps between its marks, so its centre is a mean and needn't be a level. Weight in a distant band can pull a mark far out, and the centre too.", "The U lowers the filled states of the shell that it acts on and raises the empty ones, so these figures depend on its size.", "The shares of the highest filled and the lowest empty state are means over any states that are degenerate with them. Those within 0.3 eV can differ, since a flatter band nearby can outweigh that state.", "The rest of the states lies in shells that aren't named, such as most elements' outer s, or in no orbital, as between the atoms. Most metals' empty p shells aren't projected on, so their neighbours' counts and shares take in part of that weight.", "These states are calculated without spin–orbit coupling, which would split Br 4p and Tl 6p.", "The remaining notes are on the crystal's structure and ground state.", "In our tests on five chlorides and bromides, the gap in r²SCAN with a U was up to 1.5 eV too narrow.", "r²SCAN+U+rVV10 can choose the wrong magnetic order, or give one to a crystal that really has none.", "With a U, an order of the d orbitals can distort a crystal far more than it really does."], "caution": "The crystal's structure or ground state is in some doubt; see the notes after the results.", "structure": {"cell": {"a": 6.427, "b": 6.468, "c": 9.356, "alpha": 83.37, "beta": 84.04, "gamma": 70.02}, "sites": [["Tl", "1a", 0, 0, 0], ["Co", "1a", 0.0162, 0.9589, 0.4781], ["Fe", "1a", 0.3786, 0.3281, 0.2683], ["Fe", "1a", 0.6195, 0.5623, 0.6956], ["Br", "1a", 0.2251, 0.6844, 0.6947], ["Br", "1a", 0.2454, 0.1946, 0.5021], ["Br", "1a", 0.2703, 0.7393, 0.2788], ["Br", "1a", 0.3468, 0.2488, 0.029], ["Br", "1a", 0.7149, 0.6278, 0.9144], ["Br", "1a", 0.7319, 0.1719, 0.6873], ["Br", "1a", 0.7648, 0.7153, 0.4832], ["Br", "1a", 0.7915, 0.2377, 0.2842]], "relaxed_in": "r²SCAN+U+rVV10 (U = 2.3 eV on Co and 2.5 eV on Fe)", "starting_structure": "a calculated one from the Alexandria database"}, "values": {"filled_shells": {"Tl 6s": {"electrons_per_atom": 2.0, "centre_eV": -3.71, "lower_mark_eV": -5.0, "upper_mark_eV": -0.8}, "Tl 6p": {"electrons_per_atom": 0.8, "centre_eV": null, "lower_mark_eV": null, "upper_mark_eV": -1.1}, "Co 3d": {"electrons_per_atom": 7.3, "centre_eV": -3.99, "lower_mark_eV": -5.6, "upper_mark_eV": -1.6}, "Fe 3d": {"electrons_per_atom": 6.1, "centre_eV": -4.89, "lower_mark_eV": -7.0, "upper_mark_eV": -1.2}, "Br 4p": {"electrons_per_atom": 5.5, "centre_eV": -2.27, "lower_mark_eV": -4.4, "upper_mark_eV": -0.9}}, "shares_within_0.3_eV_of_the_valence_band_top_percent": {"Fe 3d": 66, "Br 4p": 31, "Tl 6s": 1, "Co 3d": 1, "the rest": 1}, "shares_within_0.3_eV_of_the_conduction_band_bottom_percent": {"Fe 3d": 77, "Br 4p": 19, "the rest": 3}, "shares_of_the_highest_filled_state_percent": {"Fe 3d": 63, "Br 4p": 34, "Tl 6s": 1, "Co 3d": 1, "the rest": 1}, "shares_of_the_lowest_empty_state_percent": {"Fe 3d": 79, "Br 4p": 16, "the rest": 5}, "other_spins_edge_below_the_valence_band_top_eV": 0.39, "other_spins_edge_above_the_conduction_band_bottom_eV": 0.99, "top_and_bottom_have_opposite_spins": false}, "ground_state": {"method": "r²SCAN+U+rVV10", "program": "our DFT code", "energy_above_hull_meV_per_atom": 80, "magnetic_order": "ferrimagnetic", "kind_of_order_is_decided_in_this_method": false}, "notes_on_the_results": {"notes": ["Part of Tl 6p lies far down, among the s bands, which pull its lower mark down to −14.7 eV, and can pull its centre too, which comes out at −4.63 eV, so neither is given as a value.", "The remaining notes are on the crystal's structure and ground state.", "The crystal's relaxation began in space group C2/m with 12 atoms in the primitive cell, and didn't keep that symmetry.", "The magnetic order is undecided, since the lowest states are too close to rank with confidence.", "The electrons with a U may settle in several states, and this is the lowest that a search found in this cell."]}, "run_times": {"this_property": ["Our DFT code, r²SCAN+U+rVV10 single point with density of states (12 atoms, 48 k-points, 486-point k-mesh for the density of states, spin-polarised): 94 s on 16 vCPUs (AMD EPYC)."]}}